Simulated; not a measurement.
{"formula": "Ge0.75Fe0.25Se2", "space_group": "I-42d", "property": "random alloy", "of": {"alloy": "Ge1-xFexSe2", "x": 0.25}, "method": {"name": "r²SCAN+rVV10 on a special quasirandom cell of 48 atoms, at 0 K and without the entropy of mixing", "program": "The DFT code, and icet 4.0 for the arrangement", "known_error": "We have no test on such alloys, and in our tests on eight alloys of two metals, the mixing energy missed the measured or fitted one by 17 meV per atom on average, and by 48 in Cu–Au."}, "notes": ["In our tests on metals, r²SCAN made strong magnets' moments 14% too large on average, and gave moments to many that have no magnetic order, which can also shift a mixing energy.", "Without a U, r²SCAN's gap in a compound with moments on an open d shell can be several times too narrow, or missing.", "The cell holds only 4 Fe atoms, so it is a rough stand-in for a random alloy.", "The distances are means over each shared site's 4 nearest atoms."], "values": {"mixing_energy_meV_per_atom": 31.3, "interaction_parameter_eV_per_shared_site": 0.5, "formation_energy_eV_per_atom": -0.228, "net_spin_moment_μB_per_atom": null, "mean_sizes_of_spin_moments_in_atomic_spheres_μB": {"Fe": 3.15}, "density_g_per_cm3": 4.86, "volume_Å3_per_atom": 25.79, "volume_above_vegards_law_percent": 0.0, "mean_nearest_neighbour_distances_Å": {"Ge–Se": 2.37, "Fe–Se": 2.33}}, "structure": {"cell": {"a": 5.621, "c": 9.796}, "sites": [[{"Ge": 0.75, "Fe": 0.25}, "4a", 0, 0, 0], ["Se", "8d", 0.2568, 0.25, 0.125]], "relaxed_in": "r²SCAN+rVV10", "starting_structure": "one between the relaxed GeSe2 and FeSe2, both begun in the structure of GeSe2, which is a calculated one from the Materials Project"}, "ground_state": {"method": "r²SCAN+rVV10", "program": "dft", "energy_above_hull_meV_per_atom": 83}, "notes_on_the_results": {"notes": ["The cell has no gap in r²SCAN+rVV10, so HSE06 wasn't run.", "FeSe2 relaxes far from this structure, into space group C2, and the mixing energy and Vegard's law are taken from that form.", "By a learned potential, FeSe2 would distort in this structure and gain 70 meV per atom. Its energy and volume leave that out, while the alloy's cell was free to distort, so the mixing energy may be too low, and the departure from Vegard's law may be the distortion's.", "Among measured and predicted phases the hull is of GeSe2 (I-42d) and FeSe2 (Pnnm), and lies 52 meV per atom below those end members.", "The mixing energy takes the end members on the cell's own k-points, and would be 31.3 meV per atom with them on their usual meshes. In our tests on small cells of metals, the k-points left errors of up to 4 meV per atom in the mixing energy.", "The cell's spins were started in the antiferromagnetic order that was found for FeSe2. No other start was tried, so a lower state may exist, and a real alloy's spins may be disordered. The mixing energy is taken from each end member's own lowest state, which for GeSe2 has no moments.", "The cell's net moment of 0.13 μB per atom doesn't count as a value, since it depends on how this one arrangement shares the atoms between the two directions of spin.", "The structure is the supercell's average, in GeSe2's symmetry, and the atoms lie up to 0.18 Å from its sites. A learned potential took the relaxation's first steps, and DFT finished it.", "The formation energy is relative to diamond Ge, ferromagnetic bcc Fe and trigonal Se."]}, "run_times": {"this_property": ["r²SCAN+rVV10 single point, 2 runs (6 atoms): 11 s (75 k-points, spin-polarised) and 11 s (245 k-points) on 4 vCPUs (Intel Xeon 6975P-C).", "r²SCAN+rVV10 relaxation (6 atoms, 75 k-points, 7 steps): 14 s on 4 vCPUs (Intel Xeon Platinum 8488C).", "r²SCAN+rVV10 single point with band energies, 3 runs (6 atoms, 75 k-points): from 5 s (bands at 6 k-points) to 13 s (bands at 29 k-points) on 4 vCPUs (Intel Xeon), summing to 28 s.", "The learned potential PET-OMat, first guess at the structure, which DFT may not use (6 atoms): 11 s on 4 vCPUs (AMD EPYC).", "r²SCAN+rVV10 single point, 18 runs (6 atoms): from 8 s (245 k-points, light settings) to 2.4 min (800 k-points) on 4 vCPUs (Intel Xeon), summing to 8.3 min.", "r²SCAN+rVV10 single point, 20 runs (spin-polarised): from 10 s (12 atoms, 128 k-points, light settings) to 8.6 min (48 atoms, 100 k-points) on 16 vCPUs, summing to 17 min.", "r²SCAN+rVV10 relaxation, 13 runs (spin-polarised): from 11 s (6 atoms, 245 k-points, 2 steps) to 9.4 min (48 atoms, 36 k-points, 7 steps) on 16 vCPUs, summing to 26 min.", "r²SCAN+rVV10 relaxation, 2 runs (6 atoms): 19 s (5×5×5 k-mesh, spin-polarised, 2 steps) and 36 s (288 k-points, 5 steps) on 4 vCPUs (Intel Xeon).", "r²SCAN+rVV10 single point with band energies, 3 runs (12 atoms, 384 k-points, spin-polarised): from 39 s (bands at 9 k-points) to 2.6 min (bands at 252 k-points) on 16 vCPUs (Intel Xeon), summing to 4.0 min.", "The learned potential PET-OMat, relaxations of the shaken end members, with the choice of their supercell (48 atoms): 37 s on 4 vCPUs (Intel Xeon).", "icet and the learned potential PET-OMat, search for a special quasirandom structure, and its relaxation to start DFT from (48 atoms): 32 s on 4 vCPUs (Intel Xeon).", "Together these used 13 vCPU-hours.", "Its runs, timed or not, include those on its pure end members."]}}